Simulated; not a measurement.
{"formula": "Fe2RhBr8", "space_group": "Cm", "property": "Bader charges", "method": {"name": "r²SCAN+U+rVV10 (U = 2.5 eV on Fe), with Bader's analysis of the density", "program": "our DFT code", "known_error": "In our tests on over 100 crystals, our DFT code's and VASP's mean charges of an element differed by 0.01 e in the median, and by about 0.3 e at most, in perchlorates, where our DFT code's match a calculation with all the electrons."}, "notes": ["Sites are numbered by element in the order of the structure's list, and are given only where an element's atoms differ by 0.05 e or more.", "A Bader charge is not an oxidation state: in a salt it's usually smaller, and in an alloy it also counts how the atoms share the space.", "Our own script averages the atoms' charges, and gives any maximum of the density on a bond between two like atoms of a non-metal or metalloid to those atoms.", "The remaining notes are on the crystal's structure and ground state.", "In our tests on five chlorides and bromides, the gap in r²SCAN with a U was up to 1.5 eV too narrow.", "r²SCAN+U+rVV10 can choose the wrong magnetic order, or give one to a crystal that really has none.", "With a U, an order of the d orbitals can distort a crystal far more than it really does."], "values": {"mean_charges_e": {"Fe": 1.29, "Rh": 0.71, "Br": -0.41}, "charges_of_unlike_sites_e": {"Fe1": 1.4, "Fe2": 1.19, "Br1": -0.41, "Br2": -0.59, "Br3": -0.44, "Br4": -0.37, "Br5": -0.36, "Br6": -0.39}, "mean_basin_volumes_Å3": {"Fe": 13.2, "Rh": 14.7, "Br": 34.6}}, "structure": {"cell": {"a": 13.505, "b": 7.492, "c": 6.286, "beta": 90.12}, "sites": [["Fe", "2a", 0, 0, 0], ["Fe", "2a", 0.3256, 0, 0.8423], ["Rh", "2a", 0.1548, 0, 0.4198], ["Br", "2a", 0.3164, 0, 0.231], ["Br", "2a", 0.4934, 0, 0.7449], ["Br", "2a", 0.8351, 0, 0.0893], ["Br", "2a", 0.9931, 0, 0.6185], ["Br", "4b", 0.0859, 0.2385, 0.1778], ["Br", "4b", 0.2249, 0.2327, 0.656]], "relaxed_in": "r²SCAN+U+rVV10 (U = 2.5 eV on Fe)", "starting_structure": "a calculated one from the Open Quantum Materials Database"}, "ground_state": {"method": "r²SCAN+U+rVV10", "program": "our DFT code", "energy_above_hull_meV_per_atom": 98, "magnetic_order": "antiferromagnetic"}, "notes_on_the_results": {"notes": ["The remaining notes are on the crystal's structure and ground state.", "The crystal's relaxation began in space group C2/m with 11 atoms in the primitive cell, and didn't keep that symmetry."]}, "run_times": {"this_property": ["Our DFT code, r²SCAN+U+rVV10 single point with Bader charges (22 atoms, 64 k-points, spin-polarised): 1.7 min on 16 vCPUs (Intel Xeon)."]}}